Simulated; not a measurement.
{"step": "Ga–H + H on an anion → bare Ga + H₂, in a cell of charge +1", "site": "a dangling bond on Ga, backed by three N", "place": "0.6 Å into the GaN from interface 1, the Ga face, (0001), of GaN under Si₃N₄", "stack": "Si₃N₄ on the polar faces of GaN", "series": ["the step X–H + H on an anion → bare X + H₂, in a cell of charge +1 (X is the site's own atom), at the dangling bonds in a stack of Si₃N₄ on the polar faces of GaN", "X–H + H on an anion → bare X + H₂, in a cell of charge +1 (X is the site's own atom), at the dangling bond that H160 leaves in a stack of Si₃N₄ on the polar faces of Al₀.₂₅Ga₀.₇₅N, and in stacks of the same bonding, by the channel's share of Al"], "model": "The clean cell has 292 atoms and is 11.5 × 11.5 Å in the plane. It repeats 12 Å of GaN and 11 Å of amorphous Si₃N₄, with no vacuum. In the plane the GaN has r²SCAN's lattice constant (a = 3.184 Å). The film is one small network of about 3.0 g/cm³, which stands in for the glass. 10% of its atoms are H, which its band edges and permittivity leave out. Interface 1 has 13 Ga–N bonds to the film. Interface 2 has seven N–Si bonds to the film, with three threefold N atoms left unbonded to it. Both faces' bonding was chosen by counting electrons, to fill every bond and to offset the crystal's polarisation. In r²SCAN the highest filled level, which lies mostly on N in the film, is 0.4 eV over the channel's valence edge. The cell has one twofold N atom, five fourfold N atoms and one fivefold Si atom. The cell is one of 48 networks that were annealed by switching bonds under a model of springs, with 21 H atoms on chosen sorts of site. The learned potential PET-MAD relaxed the lowest, and r²SCAN chose among eight for a low energy, a clean gap, a small field in the channel and a usual density. The cell was aged until 47 anneals and pushes with PET-MAD proposed nothing that r²SCAN put 0.01 eV lower. r²SCAN then relaxed its atoms and its period. A real interface has many local structures, and this is only one.", "method": "Plane-wave PAW DFT in our DFT code, with waves that fade out about a cutoff of 510 eV and end at 561, the one k-point (¼, ¼, ¼) and 0.01 eV of Gaussian smearing. A model of springs sketched routes for this step, with its possible partners and the sides from which they meet. A learned potential followed those, and proposed 4 routes. The meta-GGA r²SCAN took a single point at each one's top, and relaxed the ends of the lowest 3, with all atoms free in a fixed lattice. It ran a climbing-image nudged elastic band of five inner images on 2 of them, and the one with about the lowest top is given, with a preference for the named bonds and for low ends. The screened hybrid HSE06 then relaxed that route's ends and band again. The values in the double range-separated hybrid HISS are single points on HSE06's structures. A charge's periodic images are removed by this study's own solution of Komsa and Pasquarello's model for layered dielectrics. A band edge is the bulk's in the same functional, lined up by the potential in its layer. Every functional's start, top and end were solved with a search for lower electronic states. This is one step at one site of one model, and another mechanism can be lower. The energies have no vibrations, tunnelling or temperature.", "known_errors": "Against 10 measured activation energies of H₂'s reaction with dangling bonds and of the H's loss, with zero-point terms, HSE06 was 0.35 eV off on average (16% of their size). That missed our marks, but beat predicting no change between like cases. The others' mean misses were: HISS 0.36 eV (17%), r²SCAN 0.39 eV (18%). At the Si and Ge of a channel, its barriers counted from H₂ in the gas were on average 0.33 eV too low (21%), and its energies to free an H atom 0.48 eV too high (18%). Some of the measured barriers count from H₂ dissolved in the oxide, which could move that first error by 0.1 eV (6%) either way. Those are all in Si, SiGe, SiC or SiO₂, and no other material's, passivant's or step's energy was checked. This stack's HSE06 barrier for holes from amorphous Si₃N₄ into GaN, at its (0001) face, is 0.10 eV (23%) over the median of 4 laboratories' measurements, which span 1.6 eV. This stack's HSE06 barrier for holes from GaN into amorphous Si₃N₄, at its (000-1) face, is 0.51 eV (11% of the latter layer's calculated gap) under the median of 2 laboratories' measurements. At the nitride's K centre (a dangling bond on Si with three N behind it), HSE06 had the neutral's spin on that Si, as measured, at 6 of 6 sites, and the measured negative U at 2 of 6 sites (with no value at 1). The mean of its two levels was 1.22 eV too low (27% of the gap). This is no independent check. In 162 cases drawn at random, a wider search from another seed found a top over 0.1 eV lower in r²SCAN for 11, by up to 1.05 eV (65% of its barrier). In 124 cases, VASP's r²SCAN barrier on the same structures differed by 0.01 eV on average (0.9%). A site alone was relaxed once from the clean stack's structure, with no search for lower forms. ", "conventions": "The reaction energy is the end's less the start's. Each is this route's own local minimum, with the reactants or the products side by side, and their lowest form can lie well under it. Atoms keep their numbers in the clean stack, but for added ones and the site's own H, which follow those, and z runs across the layers. Each near atom is given in one periodic image, so a bond may cross the cell's edge. An IAO charge is an atom's charge in our DFT code's intrinsic atomic orbitals. This thin cell's gap is wider than the bulk's, so it can hold a carrier on atoms that it would leave in a thick layer.", "bonds_in_HSE06": {"broken": ["Ga137–H293", "N272–H294"], "formed": ["H293–H294"]}, "barrier_eV": {"HSE06": 1.37, "HISS": 1.46, "r²SCAN": 1.32}, "reverse_barrier_eV": {"HSE06": 0.36, "HISS": 0.45, "r²SCAN": 0.35}, "reaction_energy_eV": {"HSE06": 1.0, "HISS": 1.01, "r²SCAN": 0.98}, "eV over the neutral dangling bond alone, H₂ in the gas and a hole at the valence edge of GaN": {"start": {"HSE06": -3.53, "HISS": -4.08, "r²SCAN": -2.91}, "top": {"HSE06": -2.17, "HISS": -2.62, "r²SCAN": -1.58}, "end": {"HSE06": -2.53, "HISS": -3.08, "r²SCAN": -1.93}}, "agreement_of_the_functionals": {"spread_of_the_barrier": "0.14 eV, or 10% of HSE06's barrier", "all_give_the_reaction_energy_one_sign": true}, "paths": {"HSE06": {"distance_along_it_angstrom": [0.0, 0.6, 1.06, 1.65, 2.29, 2.91, 3.45], "uncorrected_energy_eV": [0.0, 0.11, 0.47, 1.37, 1.13, 1.03, 1.01], "lengths_angstrom": {"Ga137–H293": [1.64, 1.58, 1.59, 1.79, 2.04, 2.15, 2.18], "N272–H294": [1.01, 1.01, 1.03, 1.47, 2.02, 2.4, 2.72], "H293–H294": [2.35, 2.04, 1.58, 0.92, 0.77, 0.76, 0.76]}}, "r²SCAN": {"distance_along_it_angstrom": [0.0, 0.63, 1.24, 1.8, 2.36, 3.0, 3.59], "uncorrected_energy_eV": [0.0, 0.07, 0.54, 1.33, 1.14, 1.01, 0.98], "lengths_angstrom": {"Ga137–H293": [1.67, 1.58, 1.59, 1.79, 2.02, 2.15, 2.17], "N272–H294": [1.01, 1.01, 1.04, 1.49, 1.97, 2.38, 2.76], "H293–H294": [2.37, 2.16, 1.53, 0.91, 0.78, 0.76, 0.76]}}}, "hydrogen's_vibrations_in_r²SCAN": {"moving_atoms_with_all_others_held": ["H293", "H294"], "harmonic_modes_per_cm": {"start": [740, 871, 922, 993, 1443, 3433], "top": ["620i", 511, 1031, 1273, 1413, 2068], "end": [224, 350, 470, 652, 772, 4102]}, "zero_point_energy_to_add_eV": {"barrier": {"H": -0.13, "D": -0.092}, "reverse_barrier": {"H": -0.017, "D": -0.012}, "reaction_energy": {"H": -0.114, "D": -0.08}}}, "rates": {"about": "Estimates as (kT/h) exp(−barrier/kT), with any zero-point term above, and with no entropy or tunnelling. They are for atoms that already lie as at that end, so the supply of a reactant isn't in them. A barrier under 0.15 eV has none, nor has a path with no top between its ends, or an end that is held or that lies over a dip. The isotope ratio is from the harmonic partition functions of the modes above. An error of 0.1 eV is a factor of 18 at 125 °C, and of 6 at 400 °C.", "forward at 125 °C": {"log10_per_second": {"HSE06": -2.8, "HISS": -3.9, "r²SCAN": -2.1}, "spread_in_decades": 1.8, "rate_over_that_with_D_for_every_moving_H": 3.2}, "forward at 400 °C": {"log10_per_second": {"HSE06": 3.9, "HISS": 3.2, "r²SCAN": 4.2}, "spread_in_decades": 1.0, "rate_over_that_with_D_for_every_moving_H": 2.2}, "reverse at 125 °C": {"log10_per_second": {"HSE06": 8.6, "HISS": 7.4, "r²SCAN": 8.7}, "spread_in_decades": 1.3, "rate_over_that_with_D_for_every_moving_H": 2.0}, "reverse at 400 °C": {"log10_per_second": {"HSE06": 10.6, "HISS": 9.9, "r²SCAN": 10.7}, "spread_in_decades": 0.8, "rate_over_that_with_D_for_every_moving_H": 1.9}}, "electrons_in_HSE06": {"gap of GaN, eV": 3.21, "start": {"iao_charges": {"H293": -0.19, "H294": 0.29, "Ga137": 0.72, "N272": -0.89}}, "top": {"iao_charges": {"H293": -0.1, "H294": 0.2, "Ga137": 0.82, "N272": -1.02}}, "end": {"iao_charges": {"H293": 0.06, "H294": 0.06, "Ga137": 0.88, "N272": -1.07}}}, "ends_in_HSE06": {"start": [{"atom": "H293", "bonds_angstrom": {"Ga137": 1.64}}, {"atom": "H294", "bonds_angstrom": {"N272": 1.009}}, {"atom": "Ga137", "bonds_angstrom": {"H293": 1.64, "N121": 1.936, "N124": 1.951, "N132": 1.978}, "bond_angles_degrees": [102.3, 106.1, 106.2, 110.4, 112.0, 119.9]}, {"atom": "N272", "bonds_angstrom": {"H294": 1.009, "Si215": 1.772, "Si201": 1.836, "Ga139": 1.986}, "bond_angles_degrees": [88.9, 98.4, 109.4, 117.2, 118.6, 125.7]}], "end": [{"atom": "H293", "bonds_angstrom": {"H294": 0.762}}, {"atom": "H294", "bonds_angstrom": {"H293": 0.762}}, {"atom": "Ga137", "bonds_angstrom": {"N121": 1.872, "N132": 1.888, "N124": 1.891}, "bond_angles_degrees": [115.5, 118.9, 119.5]}, {"atom": "N272", "bonds_angstrom": {"Si215": 1.727, "Si201": 1.752, "Ga139": 1.884}, "bond_angles_degrees": [86.7, 116.4, 129.6]}]}, "near_atoms_in_HSE06_angstrom": {"start": {"H294": [0.82, -0.87, 0.1], "H293": [-0.73, 0.9, 0.05], "N272": [1.56, -0.18, 0.16], "Si201": [1.02, 1.2, 1.24], "Ga137": [-1.06, 0.75, -1.55], "H154": [0.06, -2.19, 0.9], "N132": [0.19, -0.61, -2.25], "N241": [0.11, 0.23, 2.49], "Ga139": [1.97, -0.04, -1.78], "Ga144": [-0.2, -2.45, -1.68], "N153": [-0.07, -3.05, 0.35], "Si215": [2.88, -0.51, 1.29], "N157": [1.03, 2.92, 0.48], "N240": [-2.55, -1.9, 0.56], "N124": [-0.65, 2.53, -2.23], "Si203": [-1.54, 0.95, 2.88], "N278": [2.7, 1.16, 1.83], "Ga140": [1.11, 3.01, -1.64], "N121": [-2.82, 0.2, -2.13], "N291": [-3.03, 0.57, 2.1], "N281": [-1.17, 2.5, 2.43], "N289": [2.45, -1.53, 2.53], "Ga142": [-3.18, -1.6, -1.39], "N261": [-1.61, 4.05, 0.4], "N155": [4.46, -0.22, 0.55], "Ga109": [-0.65, 2.53, -4.19], "N92": [-1.1, 0.74, -4.81], "Ga106": [-2.85, 0.21, -4.12]}, "top, those over 0.1 Å from the start": {"H294": [0.0, 0.0, 0.0], "H293": [-0.85, 0.34, -0.03], "N272": [1.46, -0.06, 0.18], "Si201": [1.15, 1.27, 1.35], "Ga137": [-1.08, 0.66, -1.78], "H154": [0.12, -2.11, 0.76], "N278": [2.77, 1.16, 1.93]}, "end, those over 0.1 Å from the start": {"H294": [-1.12, 0.48, 0.18], "H293": [-1.27, 1.22, 0.15], "Si201": [1.16, 1.17, 1.3], "Ga137": [-1.11, 0.7, -1.97], "H154": [0.16, -2.1, 0.73], "Ga139": [1.93, -0.05, -1.66], "N278": [2.78, 1.15, 1.94]}}, "other_routes_in_r²SCAN": ["Its top lies 0.07 eV over the given one's."], "run_times": ["r²SCAN relaxation in our DFT code (292 atoms): 60 s on 16 vCPUs (AMD EPYC).", "r²SCAN single point with a search for lower states in our DFT code, 5 runs (291 to 293 atoms): 124 to 536 s each on 16 vCPUs (AMD EPYC, Intel Xeon).", "sketches of the reaction's routes from a model of springs: 6 s on 2 vCPUs (Intel Xeon).", "searches for saddles and their ends with a learned potential, and not DFT (293 atoms): 39 s on one shared H100.", "r²SCAN single point in our DFT code, 4 runs (293 atoms): 54 to 115 s each on 16 vCPUs (AMD EPYC, Intel Xeon).", "r²SCAN relaxation of a reaction's end in our DFT code, 7 runs (291 to 293 atoms): 160 to 355 s each on 16 vCPUs (AMD EPYC, AMD EPYC 9755, Intel Xeon).", "r²SCAN elastic band in our DFT code, 2 runs (293 atoms): 778 to 1,206 s each on 16 vCPUs (AMD EPYC, Intel Xeon).", "HSE06 relaxation in our DFT code (292 atoms): 520 s on 16 vCPUs (AMD EPYC).", "HSE06 single point with a search for lower states in our DFT code, 4 runs (292 to 293 atoms): 599 to 1,857 s each on 32 vCPUs (AMD EPYC, Intel Xeon).", "HSE06 relaxation of a reaction's end in our DFT code, 2 runs (293 atoms): 371 to 851 s each on 16 vCPUs (AMD EPYC 9755, Intel Xeon).", "HSE06 elastic band in our DFT code (293 atoms): 6,614 s on 32 vCPUs (Intel Xeon).", "HSE06 relaxation of a reaction's end in our DFT code (291 atoms): 21 s on one H200.", "HSE06 single point with a search for lower states in our DFT code (291 atoms): 45 s on one H200.", "HISS single point with a search for lower states in our DFT code, 4 runs (292 to 293 atoms): 620 to 1,720 s each on 32 vCPUs (AMD EPYC, AMD EPYC 9755).", "HISS single point with a search for lower states in our DFT code (291 atoms): 51 s on one H200.", "r²SCAN displacements of hydrogen in our DFT code, 3 runs (293 atoms): 358 to 2,396 s each on 16 vCPUs (AMD EPYC, Intel Xeon)."]}